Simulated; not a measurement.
{"formula": "Ca3Cu6Ga5", "space_group": "Immm", "property": "Bader charges", "method": {"name": "r²SCAN, with Bader's analysis of the density", "program": "our DFT code", "known_error": "In our tests on over 100 crystals, our DFT code's and VASP's mean charges of an element differed by 0.01 e in the median, and by about 0.3 e at most, in perchlorates, where our DFT code's match a calculation with all the electrons."}, "notes": ["Sites are numbered by element in the order of the structure's list, and are given only where an element's atoms differ by 0.05 e or more.", "A Bader charge is not an oxidation state: in a salt it's usually smaller, and in an alloy it also counts how the atoms share the space.", "Our own script averages the atoms' charges, and gives any maximum of the density on a bond between two like atoms of a non-metal or metalloid to those atoms.", "Electrons between the atoms, as in an electride, count as an atom's unless the density has a maximum there."], "values": {"mean_charges_e": {"Ca": 1.36, "Cu": -0.42, "Ga": -0.31}, "charges_of_unlike_sites_e": {"Cu1": -0.3, "Cu2": -0.48, "Ga1": -0.22, "Ga2": -0.33}, "mean_basin_volumes_Å3": {"Ca": 13.2, "Cu": 16.2, "Ga": 19.9}}, "structure": {"cell": {"a": 4.234, "b": 8.972, "c": 12.456}, "sites": [["Ca", "2a", 0, 0, 0], ["Ca", "4i", 0, 0, 0.3074], ["Cu", "4h", 0, 0.2039, 0.5], ["Cu", "8l", 0, 0.2796, 0.1189], ["Ga", "2d", 0.5, 0, 0.5], ["Ga", "8l", 0, 0.3442, 0.3274]], "relaxed_in": "r²SCAN", "starting_structure": "a calculated one from the Alexandria database"}, "ground_state": {"method": "r²SCAN", "program": "our DFT code", "energy_above_hull_meV_per_atom": 16, "magnetic_order": "none"}, "run_times": {"this_property": ["Our DFT code, r²SCAN single point with Bader charges (14 atoms, 400 k-points): 34 s on 16 vCPUs (AMD EPYC)."]}}